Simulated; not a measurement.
{"formula": "YMnCo4", "space_group": "F-43m", "property": "magnetic ground state among collinear orders", "method": {"name": "r²SCAN", "program": "dft", "known_error": "On metals of V to Ni other than oxides and halides in our tests, it told rightly whether a magnet has a net moment or is an antiferromagnet in 82 of 96, made strong magnets' net moments 14% too large on average, and gave moments to 13 of 22 that have no magnetic order. Its competing phases and elements may have used any of our builds. Put on one zero, their energies agreed within 0.13 meV per atom in nine of ten, but about one magnetic run in fifty ended in another state."}, "notes": ["The moments are spins alone, and a site's is that within a sphere whose radius is about 0.4 of its atom's shortest bond.", "Moments that are too large can reverse the polarisation's sign, as they do in iron.", "r²SCAN puts the magnetic metals Cr, Fe and Co too low in energy beside many of their compounds, so one that has been made can seem unstable, most of all where that element is among its competing phases.", "In our tests r²SCAN made most magnetic metals' net moments too large, a few by over half. A weak moment can be several times too large, and even a large one may not be real."], "caution": "Some of these results are doubtful; see the notes after them.", "structure": {"cell": {"a": 6.945}, "sites": [["Y", "4a", 0, 0, 0], ["Mn", "4c", 0.25, 0.25, 0.25], ["Co", "16e", 0.6242, 0.6242, 0.6242]], "relaxed_in": "r²SCAN", "starting_structure": "a calculated one from the Alexandria database"}, "values": {"magnetic_order": "ferromagnetic", "kind_of_order_is_decided_in_this_method": true, "net_moment_μB_per_formula_unit": 10.08, "magnetisation_T": 1.4, "site_moments_μB": {"Y": -0.26, "Mn": 3.95, "Co": 1.82}, "spin_polarisation_at_fermi_level_percent": -77, "list_of_orders": [{"order": "parallel spins", "energy_meV_per_magnetic_atom": 0}, {"order": "spins opposed in 2/3 of the Co–Co pairs at 2.44 Å, none at 2.47 Å and 1/3 of the Co–Mn pairs at 2.88 Å", "energy_meV_per_magnetic_atom": 138}, {"order": "spins opposed in none of the Co–Co pairs at 2.44 Å, half at 2.47 Å and 1/4 of the Co–Mn pairs at 2.88 Å", "energy_meV_per_magnetic_atom": 139}, {"order": "Co opposed to Mn (spins opposed in none of the Co–Co pairs at 2.44 Å, none at 2.47 Å and all of the Co–Mn pairs at 2.88 Å)", "energy_meV_per_magnetic_atom": 210}]}, "ground_state": {"method": "r²SCAN", "program": "dft", "energy_above_hull_meV_per_atom": 32}, "notes_on_the_results": {"notes": ["By their coarse meshes of k-points, the list's energies can be several meV off.", "The polarisation is averaged over about 0.1 eV, and is negative since it favours the minority spin.", "The search of magnetic orders also led to another form, with space group I-4m2 and 13.95 Å³ per atom, which is 4 meV per atom lower. That form is ferromagnetic, with moments of up to 3.93 μB within atomic spheres.", "The opposed moments on Y are too small to count in the order's name, and over 0.5 μB they would make it ferrimagnetic.", "This is the lowest state, but for one that is told of below, found from ten collinear starts. The list's distances and energies, per Mn or Co atom, are from rougher runs with fewer k-points, on the structure relaxed from parallel spins. With the two compared states relaxed and with the full k-points, the best other state lies 99 meV per Mn or Co atom higher. The list leaves out further states, from +172 up.", "The best other state, which lay at +138 meV per Mn or Co atom in the rougher runs, has relaxed into a structure that differs from the ground state's by a strain of up to 6.9% and shifts of up to 0.03 Å. A start with parallel spins that is relaxed from there ends in another form, 4 meV per atom below the one whose results are given here."]}}